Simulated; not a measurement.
{"material": "amorphous W₅₇B₃₁Mo₁₂", "nominal_atomic_percent": {"B": 31.0, "Mo": 12.0, "W": 57.0}, "how_its_cells_were_made": "The learned potential PET-MAD-S 1.6 cooled 6 melts of about 100 atoms (starting temperature 4500 K) at 120 K/ps, with its pressure corrected to DFT's, to 45% of their starting temperature, and then to 300 K in a few ps. VASP, in r²SCAN at one k-point, without spin, then relaxed each glass's atoms and volume at 0 K. So fast a quench leaves more disorder than a real glass has, and the composition may really crystallise or unmix.", "cell": "Number 4 of 6. One cell's values scatter about the glass's.", "atoms_in_the_cell": {"B": 32, "Mo": 12, "W": 58}, "structure": {"method": "A learned potential's quench, relaxed in r²SCAN by VASP.", "cubic_cell_side_angstrom": 10.986, "positions_angstrom": {"B": [[6.6, 3.95, 7.87], [3.09, 4.94, 2.73], [1.71, 6.89, 4.72], [4.23, 1.62, 10.62], [4.13, 10.74, 7.46], [10.08, 7.26, 8.45], [4.13, 9.76, 9.08], [2.76, 6.92, 7.52], [2.03, 8.61, 4.78], [6.83, 6.39, 2.58], [7.79, 5.75, 4.02], [6.02, 7.28, 10.59], [4.1, 4.26, 10.7], [2.1, 0.81, 4.23], [0.99, 0.56, 7.36], [6.23, 1.97, 2.69], [2.83, 7.3, 0.3], [1.03, 4.75, 9.76], [10.84, 9.73, 2.45], [6.38, 7.17, 8.17], [8.29, 3.28, 0.6], [5.91, 9.02, 5.13], [9.79, 8.78, 5.6], [3.26, 3.59, 6.87], [2.97, 5.71, 4.33], [8.87, 10.22, 8.83], [10.87, 3.48, 9.74], [10.9, 4.51, 5.64], [5.61, 3.17, 3.91], [4.36, 10.22, 2.51], [7.37, 10.46, 7.86], [9.78, 1.66, 4.83]], "Mo": [[6.6, 6.97, 5.72], [2.71, 7.23, 2.72], [9.28, 6.45, 2.4], [4.88, 5.39, 7.0], [5.53, 0.56, 8.99], [7.42, 1.91, 7.88], [7.19, 4.32, 5.65], [10.32, 1.29, 8.91], [6.86, 9.43, 9.88], [9.17, 10.49, 4.17], [5.29, 2.7, 6.21], [0.75, 10.37, 5.43]], "W": [[8.34, 1.61, 2.1], [5.8, 5.3, 9.51], [7.09, 8.17, 1.29], [8.45, 8.47, 7.39], [0.17, 10.39, 0.29], [2.94, 0.59, 1.06], [7.64, 5.69, 0.35], [8.1, 5.77, 7.97], [0.05, 9.66, 8.47], [3.82, 7.42, 5.55], [8.63, 3.63, 9.47], [5.22, 8.1, 3.24], [0.53, 7.76, 1.17], [7.55, 1.87, 4.69], [0.06, 0.94, 2.94], [4.22, 7.5, 9.26], [6.49, 10.53, 3.39], [8.14, 0.74, 10.42], [0.85, 5.1, 3.56], [9.36, 0.26, 6.68], [10.84, 5.14, 7.88], [7.18, 4.11, 2.48], [2.08, 2.86, 10.57], [2.06, 9.87, 2.8], [1.92, 5.23, 6.21], [0.82, 2.5, 5.19], [3.32, 3.53, 4.56], [0.62, 7.67, 6.57], [9.47, 3.83, 4.01], [2.08, 5.25, 0.72], [9.43, 6.27, 5.56], [1.31, 7.14, 9.36], [4.41, 2.92, 8.71], [1.77, 2.84, 2.38], [5.14, 5.41, 3.88], [6.2, 0.15, 6.02], [2.97, 1.24, 6.37], [10.14, 4.18, 1.48], [5.77, 0.48, 0.98], [6.24, 2.92, 10.83], [2.53, 9.24, 7.44], [2.62, 0.61, 9.13], [10.18, 5.91, 10.45], [8.8, 10.09, 1.52], [4.38, 3.25, 1.78], [10.96, 8.03, 3.82], [2.93, 5.05, 8.79], [4.79, 6.0, 1.12], [1.33, 2.91, 7.95], [2.29, 9.32, 10.45], [4.28, 1.23, 3.57], [8.03, 8.19, 3.97], [9.43, 3.16, 6.68], [9.39, 8.42, 10.31], [5.48, 9.0, 7.35], [10.61, 1.9, 0.49], [4.54, 8.86, 0.7], [3.82, 10.05, 4.98]]}}, "density": {"method": "The volume that VASP's r²SCAN gave after the learned potential's quench.", "known_error": "Against 31 measured amorphous metals it was 3% high on average, and its root-mean-square error in a change was 9%.", "g_per_cm3": 15.2}, "resistivity": {"method": "Calculated by the Kubo–Greenwood formula, in r²SCAN without spin, by our plane-wave PAW DFT code, at 500 eV on a shifted 3×3×3 mesh. The formula's delta function is broadened to a half-width of 0.1 eV at 1/e of its height. The conductivity is averaged over the axes. The structure is VASP's relaxed one, with no thermal motion, so the temperature enters only by the Fermi function. Spin–orbit coupling, localisation beyond the cell, and a real sample's impurities, voids and surfaces are left out.", "known_error": "It narrowly missed our bar on 93 measured amorphous metals with under 40% of Mn, Fe and Co. It was about 10% low on average, and the root-mean-square error of the logarithm was 26% (32% among films), against 53% for one constant. By a split made afterwards, the 71 that are based on transition metals give 21% against 28%, with 83% of clearly different pairs in the right order, where our bar is 85%. All ten that measure over 300 µΩ cm came out at 0.4 to 0.7 of that. Only one of the 93 held nitrogen, and none was a boride or phosphide of an early transition metal.", "at_300_k_microohm_cm": 158.0, "at_other_broadenings_microohm_cm": {"0.05 eV": 159.0, "0.2 eV": 154.0, "0.4 eV": 148.0}, "notes_on_the_results": {"cautions": ["Among the checked alloys that were calculated at 100 to 200 µΩ cm, one constant did as well as this method (22%), so a small difference from another such alloy may not be real."]}}, "density_of_states": {"method": "Our sums over the same levels, in r²SCAN without spin, by our plane-wave PAW DFT code, each broadened by exp(−x²/s²) with s = 0.15 eV, and counting both spins.", "known_error": "It wasn't checked against measurements. A measured Sommerfeld coefficient is larger than the bare one, by the electrons' coupling to vibrations and spins.", "at_the_fermi_level_per_ev_and_atom": 0.47}, "run_times": ["r²SCAN ground state and Kubo–Greenwood sums in our DFT code (102 atoms): 160 s on 16 vCPUs (AMD EPYC)."]}